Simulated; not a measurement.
{"formula": "Ni7Zn6Ge2", "space_group": "Fd-3m", "property": "orbital make-up of the electronic states", "method": {"name": "r²SCAN, with Löwdin's projections of the states", "program": "our DFT code", "known_error": "In our tests on 61 crystals, our DFT code and VASP agreed within 0.05 eV on a centre and 1 point on a share nine times in ten, but another choice of orbitals often changes a share by 10 to 60% of itself, and typically moves a centre by 0.1 eV, or by 0.3 for an early metal's d and 0.7 for a metal's p."}, "notes": ["Our DFT code projects the states on free atoms' orbitals, made orthogonal by Löwdin's method, and our own script averages over energy, so counts and shares are approximate.", "A shell's centre is the mean energy of the middle 80% of its filled states, over all its element's atoms, and its marks are the means around their 10% and 90% points. Its count includes its share of the bonds, so a formally empty shell has one too.", "In our tests against measurement (in arXiv:1505.05245 and arXiv:2007.11150), r²SCAN put the d states of Zn and Cd 1.6 to 3.2 eV too high.", "Energies are from the Fermi level, and states are counted down to −12 eV, or −17 for Zn 3d, Ge 4s and Ge 4p. A shell may have gaps between its marks, so its centre is a mean and needn't be a level. Weight in a distant band can pull a mark far out, and the centre too.", "Densities of states are of both spins, and are converged to about 5%, except beside narrow peaks and in dips. Those at the Fermi level are averaged over about 0.1 eV, so beside a steep edge they take in its tail.", "The rest of the states lies in shells that aren't named, such as most elements' outer s, or in no orbital, as between the atoms. Most metals' empty p shells aren't projected on, so their neighbours' counts and shares take in part of that weight."], "structure": {"origin_choice": 2, "cell": {"a": 11.364}, "sites": [["Ni", "8a", 0.125, 0.125, 0.125], ["Ni", "48f", 0.3754, 0.125, 0.125], ["Zn", "16c", 0, 0, 0], ["Zn", "32e", 0.2511, 0.2511, 0.2511], ["Ge", "16d", 0.5, 0.5, 0.5]], "relaxed_in": "r²SCAN", "starting_structure": "a calculated one from the Materials Project"}, "values": {"filled_shells": {"Ni 3d": {"electrons_per_atom": 9.0, "centre_eV": -2.0, "lower_mark_eV": -3.7, "upper_mark_eV": -1.0}, "Zn 3d": {"electrons_per_atom": 10.0, "centre_eV": -7.57, "lower_mark_eV": -8.0, "upper_mark_eV": -6.9}, "Ge 4s": {"electrons_per_atom": 1.6, "centre_eV": -9.51, "lower_mark_eV": -11.4, "upper_mark_eV": -4.7}, "Ge 4p": {"electrons_per_atom": 3.5, "centre_eV": -4.2, "lower_mark_eV": -7.6, "upper_mark_eV": -1.0}}, "states_at_the_fermi_level_per_eV_per_atom": 0.41, "mean_states_per_eV_per_atom_in_ranges_from_the_fermi_level": {"−1.5 to 0 eV": 1.0, "−0.3 to 0 eV": 0.39, "0 to 0.3 eV": 0.35, "0 to 1.5 eV": 0.32}, "shares_at_the_fermi_level_percent": {"Ni 3d": 60, "Ge 4p": 13, "Ge 4s": 1, "Zn 3d": 1, "the rest": 24}, "states_at_the_fermi_level_per_eV_per_atom_of_its_element": {"Ni 3d": 0.53, "Zn 3d": 0.01, "Ge 4s": 0.046, "Ge 4p": 0.4}}, "ground_state": {"method": "r²SCAN", "program": "our DFT code", "energy_above_hull_meV_per_atom": 22, "magnetic_order": "none"}, "notes_on_the_results": {"notes": ["Within 1.5 eV of the Fermi level the density of states, per eV and atom and averaged over about 0.1 eV, is highest (3.06) at −1.40 eV. It stays above half of that from −2.18 to −1.23 eV, which reaches beyond those 1.5 eV. Within 1.5 eV of the Fermi level it is lowest (0.22) at +1.45 eV."]}, "run_times": {"this_property": ["Our DFT code, r²SCAN single point with density of states (30 atoms, 6×6×6 k-mesh, 10×10×10 k-mesh for the density of states): 47 s on 16 vCPUs (AMD EPYC)."]}}